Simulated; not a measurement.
{"material": "amorphous Zn₀.₉Y₀.₁O₀.₆₄N₀.₂₇ on GaN", "family": "amorphous insulators on GaN and silicon carbide", "design": {"channel": "GaN", "host": "Zn", "guest": "Y", "share": 0.1, "nitrogen": 0.3}, "what": "one cell of amorphous Zn₀.₉Y₀.₁O₀.₆₄N₀.₂₇", "formula": "Y7Zn63N19O45", "method": "Quenched from the melt with the learned potential PET-MAD, which also gave the vibrations, and relaxed with its cell in r²SCAN (our DFT code). The gap with vibrations is from one snapshot, so its difference from the gap at rest is noisy. A gap is at Γ. It passes over one filled level for every 20 anions, and up to as many empty ones that are spread over fewer than ten atoms. The optical permittivity is from r²SCAN in VASP.", "check_against_measurements": {"summary": "Barriers for holes were compared with 18 photoemission values from three groups, mostly of simple oxides on GaN. A change of insulator within one group's values was 0.63 eV off, against 1.03 eV for predicting no change, but among the metal oxides alone it was hardly better than predicting no change. Barriers for electrons failed the same check (1.6 eV off, no better than no change), and oxynitrides, the interface's own dipole and the other properties are unchecked.", "properties": {"barrier for holes": {"bar": "missed, with an error in a change of 0.63 eV, where 0.5 was allowed and predicting no change gives 1.03", "least_change_taken_as_resolved": "0.65 eV"}}, "failed": {"barrier for electrons": "an error in a change of 1.63 eV, against a bar of 0.50 and 1.60 for predicting no change"}}, "known_limit": "Against 12 measured cases on GaN and SiC, ten of this method's conduction edges were within about 0.8 eV, as often high as low. MgO's was about 3 eV too low, and that of an oxide of Al and Ti 1.5 eV too high. So a change in the barrier for electrons between insulators was no better than predicting none.", "caveats": ["By our own rule, a cell is partly crystallised if its cations' strongest Bragg peak is over half a perfect crystal's. Glassy ones have 0.15 to 0.4 of it, and some lie between.", "The hybrid's gaps of these glasses can miss those of real films by about 2 eV either way. Silica's is 9.9 eV against a measured 8.9 (Afanas'ev and Stesmans, 2000), and MgO's barriers on GaN are 2.3 eV for holes and 0.1 for electrons, against a measured 1.2 and 2.8 (Supardan and colleagues, 2019)."], "quench_ps": 15.0, "partly_crystallised": false, "density_g_cm3": 5.333, "optical_permittivity_zz": 5.176, "gap_ev": {"r2scan": 1.153, "hse06": 2.071, "dielectric_dependent_pbe0": 2.339, "dielectric_dependent_pbe0_with_vibrations": 2.329}, "cations": {"Y": {"anions_around": 5.857, "median_bond_angstrom": 2.293}, "Zn": {"anions_around": 3.54, "median_bond_angstrom": 1.97}}, "largest_force_left_ev_angstrom": 0.034, "structure_from_learned_potential": {"lattice_angstrom": [[12.158, 0.0, 0.0], [0.0, 12.158, 0.0], [0.0, 0.0, 12.158]], "sites_fractional": [["Y", 0.0534, 0.6623, 0.61], ["Zn", 0.0978, 0.4594, 0.3906], ["O", 0.216, 0.65, 0.7089], ["Zn", 0.6484, 0.0398, 0.5194], ["O", 0.8722, 0.5005, 0.9454], ["N", 0.0261, 0.9572, 0.3581], ["N", 0.1121, 0.2356, 0.6073], ["O", 0.9771, 0.0076, 0.6876], ["Zn", 0.7575, 0.2365, 0.4626], ["Zn", 0.1173, 0.3975, 0.6092], ["O", 0.7761, 0.0429, 0.2436], ["O", 0.3754, 0.1398, 0.6923], ["Zn", 0.9519, 0.4091, 0.8471], ["N", 0.0099, 0.4938, 0.5467], ["Zn", 0.5973, 0.5244, 0.0716], ["O", 0.2851, 0.0996, 0.0926], ["O", 0.8366, 0.3475, 0.7607], ["Y", 0.4081, 0.0334, 0.5187], ["Zn", 0.0135, 0.6549, 0.1882], ["O", 0.5579, 0.3738, 0.7168], ["N", 0.6476, 0.4383, 0.9538], ["O", 0.2815, 0.4036, 0.6442], ["Zn", 0.6272, 0.0534, 0.7446], ["Y", 0.3768, 0.6021, 0.9901], ["Zn", 0.2148, 0.5021, 0.7767], ["Zn", 0.6827, 0.424, 0.3306], ["Zn", 0.1615, 0.0231, 0.4139], ["Zn", 0.5111, 0.2206, 0.6838], ["O", 0.0377, 0.1186, 0.1279], ["Zn", 0.759, 0.7845, 0.5072], ["Zn", 0.878, 0.0186, 0.3796], ["O", 0.7747, 0.0085, 0.7638], ["Zn", 0.6743, 0.005, 0.1215], ["O", 0.1183, 0.9009, 0.0939], ["Zn", 0.7178, 0.6999, 0.7137], ["O", 0.3829, 0.8502, 0.1456], ["Zn", 0.349, 0.4822, 0.5125], ["Zn", 0.1004, 0.2426, 0.7771], ["O", 0.6019, 0.5277, 0.2242], ["Y", 0.4335, 0.4873, 0.2837], ["Zn", 0.7376, 0.4811, 0.8303], ["O", 0.205, 0.9057, 0.8355], ["Zn", 0.4797, 0.7009, 0.4861], ["Zn", 0.841, 0.9974, 0.6082], ["Zn", 0.608, 0.7566, 0.9201], ["Zn", 0.9259, 0.4013, 0.2364], ["Zn", 0.2392, 0.0135, 0.7257], ["N", 0.8502, 0.3068, 0.1374], ["O", 0.3138, 0.9626, 0.3581], ["N", 0.6568, 0.7992, 0.2494], ["Zn", 0.8904, 0.572, 0.4266], ["Zn", 0.5386, 0.823, 0.6649], ["Zn", 0.0201, 0.8129, 0.4112], ["N", 0.7524, 0.7414, 0.8568], ["O", 0.9164, 0.7249, 0.4934], ["N", 0.6318, 0.1856, 0.5815], ["N", 0.6308, 0.7184, 0.5778], ["Zn", 0.6758, 0.6593, 0.3142], ["O", 0.26, 0.7331, 0.965], ["N", 0.9525, 0.9547, 0.9237], ["Zn", 0.9758, 0.8447, 0.0315], ["Zn", 0.541, 0.2735, 0.463], ["Zn", 0.1347, 0.3682, 0.9725], ["O", 0.3883, 0.4698, 0.1068], ["Zn", 0.2414, 0.8385, 0.5384], ["N", 0.4077, 0.6779, 0.3429], ["N", 0.2584, 0.4616, 0.3823], ["Zn", 0.102, 0.2326, 0.2235], ["N", 0.2181, 0.9938, 0.568], ["Zn", 0.0476, 0.9818, 0.2096], ["Zn", 0.7236, 0.2778, 0.6782], ["Zn", 0.5245, 0.7712, 0.1671], ["O", 0.1702, 0.3239, 0.1063], ["Zn", 0.0832, 0.0787, 0.6029], ["Zn", 0.3618, 0.1386, 0.8571], ["N", 0.6627, 0.2668, 0.3326], ["O", 0.4281, 0.0027, 0.9174], ["Y", 0.6343, 0.5151, 0.5614], ["O", 0.423, 0.2613, 0.9374], ["O", 0.6053, 0.1781, 0.8374], ["N", 0.9065, 0.7206, 0.0937], ["O", 0.39, 0.8077, 0.579], ["O", 0.7572, 0.3742, 0.5461], ["N", 0.1066, 0.4002, 0.829], ["N", 0.5436, 0.093, 0.1244], ["O", 0.1648, 0.6842, 0.2172], ["Zn", 0.5525, 0.1338, 0.975], ["O", 0.4439, 0.575, 0.6062], ["Zn", 0.37, 0.826, 0.3116], ["Zn", 0.1649, 0.7428, 0.8384], ["Zn", 0.2433, 0.6383, 0.3497], ["Zn", 0.7969, 0.8933, 0.8918], ["O", 0.8878, 0.1477, 0.4841], ["Zn", 0.7676, 0.2031, 0.2297], ["O", 0.2006, 0.1644, 0.3313], ["O", 0.5082, 0.4308, 0.4467], ["O", 0.7655, 0.5488, 0.6921], ["Y", 0.1241, 0.0444, 0.976], ["Zn", 0.2964, 0.2937, 0.3711], ["O", 0.2013, 0.1324, 0.8359], ["Zn", 0.5539, 0.3364, 0.8827], ["O", 0.9902, 0.1932, 0.9009], ["N", 0.7367, 0.5532, 0.406], ["O", 0.1527, 0.7291, 0.4687], ["Zn", 0.7751, 0.3928, 0.033], ["O", 0.4683, 0.7677, 0.8113], ["N", 0.7688, 0.9405, 0.4769], ["O", 0.5345, 0.6751, 0.0368], ["Y", 0.3489, 0.2874, 0.0968], ["Zn", 0.9403, 0.2179, 0.047], ["Zn", 0.0131, 0.2414, 0.4743], ["O", 0.4178, 0.2871, 0.2598], ["Zn", 0.2289, 0.7879, 0.1158], ["O", 0.384, 0.2142, 0.4837], ["O", 0.0195, 0.7346, 0.7715], ["Zn", 0.0025, 0.8856, 0.7888], ["O", 0.5424, 0.9761, 0.6385], ["Zn", 0.3721, 0.6855, 0.702], ["Zn", 0.7722, 0.7895, 0.1403], ["Zn", 0.8765, 0.4436, 0.6233], ["Zn", 0.3588, 0.8646, 0.881], ["Zn", 0.8512, 0.6577, 0.9522], ["Zn", 0.4189, 0.9959, 0.0804], ["O", 0.9823, 0.536, 0.2932], ["Zn", 0.2782, 0.2398, 0.6062], ["Zn", 0.9001, 0.0844, 0.8295], ["Zn", 0.6648, 0.9354, 0.3342], ["O", 0.0248, 0.3183, 0.3376], ["O", 0.7007, 0.8873, 0.0253], ["O", 0.3591, 0.5199, 0.8418], ["Zn", 0.2925, 0.0652, 0.2414], ["Zn", 0.4265, 0.4541, 0.7193], ["O", 0.5442, 0.0355, 0.3866], ["Zn", 0.5436, 0.1686, 0.268]]}, "structure_after_r2scan": {"lattice_angstrom": [[12.136, -0.097, -0.079], [-0.097, 12.166, 0.075], [-0.079, 0.075, 12.08]], "sites_fractional": [["Y", 0.0531, 0.6665, 0.608], ["Zn", 0.0983, 0.4571, 0.3866], ["O", 0.217, 0.6567, 0.7109], ["Zn", 0.648, 0.0382, 0.5231], ["O", 0.8758, 0.5008, 0.9475], ["N", 0.0258, 0.9504, 0.3612], ["N", 0.1145, 0.2373, 0.6089], ["O", 0.9805, 0.007, 0.6884], ["Zn", 0.7577, 0.2347, 0.4647], ["Zn", 0.1222, 0.3998, 0.6056], ["O", 0.7748, 0.0375, 0.2441], ["O", 0.3804, 0.1452, 0.6926], ["Zn", 0.957, 0.4131, 0.8504], ["N", 0.0135, 0.4954, 0.5447], ["Zn", 0.5909, 0.5284, 0.0658], ["O", 0.2818, 0.1006, 0.0912], ["O", 0.8404, 0.3497, 0.7631], ["Y", 0.4086, 0.0331, 0.524], ["Zn", 0.9967, 0.6542, 0.1918], ["O", 0.5623, 0.3801, 0.7121], ["N", 0.648, 0.4452, 0.9504], ["O", 0.2862, 0.4043, 0.6445], ["Zn", 0.629, 0.0633, 0.7454], ["Y", 0.367, 0.6077, 0.9903], ["Zn", 0.2184, 0.5072, 0.7752], ["Zn", 0.6857, 0.422, 0.3242], ["Zn", 0.1601, 0.0192, 0.4172], ["Zn", 0.5133, 0.2286, 0.6811], ["O", 0.0337, 0.1228, 0.1282], ["Zn", 0.7731, 0.7796, 0.5013], ["Zn", 0.879, 0.0069, 0.3834], ["O", 0.7764, 0.0155, 0.7623], ["Zn", 0.665, 0.9981, 0.1248], ["O", 0.1121, 0.905, 0.099], ["Zn", 0.7208, 0.7007, 0.7106], ["O", 0.3687, 0.8451, 0.1429], ["Zn", 0.3539, 0.4785, 0.5107], ["Zn", 0.1051, 0.2447, 0.7787], ["O", 0.6012, 0.5275, 0.2209], ["Y", 0.4351, 0.4844, 0.2797], ["Zn", 0.7415, 0.4842, 0.8279], ["O", 0.2293, 0.8912, 0.8491], ["Zn", 0.4838, 0.7015, 0.4776], ["Zn", 0.8432, 0.0047, 0.6064], ["Zn", 0.6096, 0.7582, 0.9266], ["Zn", 0.9196, 0.3962, 0.2358], ["Zn", 0.2274, 0.9979, 0.7333], ["N", 0.8439, 0.302, 0.1358], ["O", 0.3103, 0.9655, 0.3604], ["N", 0.6493, 0.7986, 0.2492], ["Zn", 0.896, 0.5683, 0.4281], ["Zn", 0.5508, 0.822, 0.6527], ["Zn", 0.0494, 0.7945, 0.3792], ["N", 0.7508, 0.7429, 0.8559], ["O", 0.9265, 0.7246, 0.4788], ["N", 0.6345, 0.1848, 0.5851], ["N", 0.6375, 0.7156, 0.5694], ["Zn", 0.6826, 0.6592, 0.3115], ["O", 0.2119, 0.6884, 0.9917], ["N", 0.9524, 0.9558, 0.9225], ["Zn", 0.9701, 0.8474, 0.0348], ["Zn", 0.5419, 0.2728, 0.4605], ["Zn", 0.1354, 0.3761, 0.9763], ["O", 0.3889, 0.4702, 0.1011], ["Zn", 0.2461, 0.8376, 0.5449], ["N", 0.41, 0.6818, 0.3287], ["N", 0.259, 0.4622, 0.3795], ["Zn", 0.0988, 0.2346, 0.2258], ["N", 0.2201, 0.9909, 0.5744], ["Zn", 0.0391, 0.9881, 0.2127], ["Zn", 0.7282, 0.2775, 0.6805], ["Zn", 0.5066, 0.7512, 0.1862], ["O", 0.1723, 0.3262, 0.1099], ["Zn", 0.0869, 0.08, 0.6035], ["Zn", 0.3583, 0.1441, 0.8529], ["N", 0.6619, 0.2648, 0.333], ["O", 0.4366, 0.0159, 0.919], ["Y", 0.6398, 0.5144, 0.5579], ["O", 0.4219, 0.2659, 0.9332], ["O", 0.6129, 0.1855, 0.842], ["N", 0.8959, 0.7227, 0.0935], ["O", 0.3992, 0.8104, 0.5685], ["O", 0.7619, 0.3732, 0.5463], ["N", 0.112, 0.4021, 0.8285], ["N", 0.5375, 0.0905, 0.1272], ["O", 0.1367, 0.7119, 0.2519], ["Zn", 0.5524, 0.1334, 0.9761], ["O", 0.4466, 0.579, 0.5999], ["Zn", 0.3595, 0.8305, 0.3115], ["Zn", 0.1632, 0.7385, 0.8478], ["Zn", 0.2453, 0.6347, 0.354], ["Zn", 0.7937, 0.8971, 0.8889], ["O", 0.8863, 0.1428, 0.4883], ["Zn", 0.7637, 0.1957, 0.2304], ["O", 0.1993, 0.1646, 0.3326], ["O", 0.5092, 0.4305, 0.4455], ["O", 0.7739, 0.5517, 0.6896], ["Y", 0.1224, 0.0481, 0.9831], ["Zn", 0.2962, 0.2935, 0.3698], ["O", 0.1985, 0.1229, 0.8326], ["Zn", 0.5563, 0.3381, 0.8825], ["O", 0.9949, 0.1957, 0.9019], ["N", 0.7422, 0.5492, 0.4007], ["O", 0.1665, 0.7229, 0.4761], ["Zn", 0.77, 0.393, 0.0336], ["O", 0.476, 0.7685, 0.8054], ["N", 0.7651, 0.9383, 0.4803], ["O", 0.5273, 0.6789, 0.0402], ["Y", 0.3493, 0.287, 0.0932], ["Zn", 0.9361, 0.2205, 0.0441], ["Zn", 0.0104, 0.2402, 0.4784], ["O", 0.417, 0.2886, 0.2583], ["Zn", 0.2113, 0.7844, 0.1205], ["O", 0.3848, 0.2144, 0.4833], ["O", 0.0184, 0.7339, 0.7705], ["Zn", 0.9907, 0.8802, 0.7896], ["O", 0.5412, 0.9763, 0.6464], ["Zn", 0.3754, 0.6857, 0.6982], ["Zn", 0.7619, 0.7903, 0.1379], ["Zn", 0.8822, 0.4434, 0.6243], ["Zn", 0.3897, 0.8836, 0.8558], ["Zn", 0.85, 0.657, 0.9498], ["Zn", 0.412, 0.9905, 0.082], ["O", 0.9823, 0.5289, 0.2891], ["Zn", 0.2803, 0.2399, 0.6067], ["Zn", 0.9056, 0.0863, 0.8283], ["Zn", 0.6613, 0.9311, 0.3387], ["O", 0.0202, 0.3154, 0.3391], ["O", 0.694, 0.8897, 0.019], ["O", 0.3655, 0.5331, 0.836], ["Zn", 0.2901, 0.0693, 0.2426], ["Zn", 0.4324, 0.46, 0.7198], ["O", 0.5422, 0.0333, 0.3912], ["Zn", 0.5426, 0.1652, 0.2692]]}, "run_times": ["r²SCAN and HSE06 on the channel's crystal in our DFT code (4 atoms): 11 s on 16 vCPUs (Intel Xeon).", "melt, quench and vibrations of the glass with PET-MAD, 6 runs (134 atoms): 2,686 to 6,058 s each on 4 vCPUs (AMD EPYC).", "r²SCAN relaxation of the glass in our DFT code, 6 runs (134 atoms): 223 to 582 s each on 16 vCPUs (Intel Xeon).", "levels of the glass in our DFT code, once with HSE06 and twice with dielectric-dependent PBE0, 6 runs (134 atoms): 601 to 1,921 s each on 16 vCPUs (AMD EPYC, Intel Xeon).", "melt and quench of the insulator on the channel with PET-MAD, 10 runs (327 atoms): 1,466 to 2,146 s each on 16 vCPUs (AMD EPYC).", "r²SCAN relaxation of the stack in our DFT code, 10 runs (417 atoms): 477 to 1,390 s each on 16 vCPUs (AMD EPYC, Intel Xeon)."]}